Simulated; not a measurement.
{"formula": "Pu2C2Br", "space_group": "C2/c", "property": "orbital make-up of the electronic states", "method": {"name": "r²SCAN, with Löwdin's projections of the states", "program": "our DFT code", "known_error": "In our tests on 61 crystals, our DFT code and VASP agreed within 0.05 eV on a centre and 1 point on a share nine times in ten, but another choice of orbitals often changes a share by 10 to 60% of itself, and typically moves a centre by 0.1 eV, or by 0.3 for an early metal's d and 0.7 for a metal's p."}, "notes": ["Our DFT code projects the states on free atoms' orbitals, made orthogonal by Löwdin's method, and our own script averages over energy, so counts and shares are approximate.", "A shell's centre is the mean energy of the middle 80% of its filled states, over all its element's atoms, and its marks are the means around their 10% and 90% points. Its count includes its share of the bonds, so a formally empty shell has one too.", "Energies are from the Fermi level, and states are counted down to −12 eV, or −17 for Pu 6d, C 2p and Br 4p. A shell may have gaps between its marks, so its centre is a mean and needn't be a level. Weight in a distant band can pull a mark far out, and the centre too.", "In reality the 5f states of Pu are much changed by spin–orbit coupling and by correlation, which are left out, so their figures are only a rough guide.", "Densities of states are of both spins, and are converged to about 5%, except beside narrow peaks and in dips. Those at the Fermi level are averaged over about 0.1 eV, so beside a steep edge they take in its tail.", "The rest of the states lies in shells that aren't named, such as most elements' outer s, or in no orbital, as between the atoms. Most metals' empty p shells aren't projected on, so their neighbours' counts and shares take in part of that weight.", "The d shell of Pu is wide enough to take in part of the neighbours' states, so its weight in the filled states and at the Fermi level can be too high.", "These states are calculated without spin–orbit coupling, which would split Br 4p.", "The remaining notes are on the crystal's structure and ground state.", "A partly filled 5f shell has several states in r²SCAN, and a calculation can end in one that is up to 0.1 eV per atom above the lowest, with another gap and another ranking of the magnetic orders. In our tests, r²SCAN's volumes for metals with moments on plutonium ran from 6% too small to 10% too large.", "The ground state's moments on plutonium are the spins alone, without the orbital moments that spin–orbit coupling brings. The real moments on plutonium, and their order, may be quite different, and in many such metals they vanish.", "DFT can miss strong correlation in the 5f bands of plutonium, so the real states at the Fermi level may be quite different.", "r²SCAN can give a metal moments that are too large, or that the real one lacks, and can choose the wrong order."], "values": {"filled_shells": {"Pu 6d": {"electrons_per_atom": 1.9, "centre_eV": -3.82, "lower_mark_eV": null, "upper_mark_eV": -0.8}, "Pu 5f": {"electrons_per_atom": 5.3, "centre_eV": -1.12, "lower_mark_eV": -2.1, "upper_mark_eV": -0.3}, "C 2p": {"electrons_per_atom": 2.9, "centre_eV": -4.17, "lower_mark_eV": null, "upper_mark_eV": -1.3}, "Br 4p": {"electrons_per_atom": 5.1, "centre_eV": -5.67, "lower_mark_eV": -6.7, "upper_mark_eV": -4.4}}, "states_at_the_fermi_level_per_eV_per_atom": 0.78, "mean_states_per_eV_per_atom_in_ranges_from_the_fermi_level": {"−1.5 to 0 eV": 1.39, "−0.3 to 0 eV": 0.74, "0 to 0.3 eV": 0.63, "0 to 1.5 eV": 0.66}, "shares_at_the_fermi_level_percent": {"Pu 5f": 84, "Pu 6d": 9, "C 2p": 5, "Br 4p": 1, "the rest": 1}, "states_at_the_fermi_level_per_eV_per_atom_of_its_element": {"Pu 6d": 0.17, "Pu 5f": 1.64, "C 2p": 0.1, "Br 4p": 0.021}}, "structure": {"cell": {"a": 15.235, "b": 3.985, "c": 6.42, "beta": 100.62}, "sites": [["Pu", "8f", 0.1532, 0.1815, 0.1513], ["C", "8f", 0.2217, 0.3681, 0.5282], ["Br", "4e", 0, 0.7043, 0.25]], "relaxed_in": "r²SCAN", "starting_structure": "a calculated one, made by putting other elements into a structure from the Materials Project or the Crystallography Open Database and relaxing it with the learned potential PET-OMat"}, "ground_state": {"method": "r²SCAN", "program": "our DFT code", "energy_above_hull_meV_per_atom": 0, "magnetic_order": "antiferromagnetic"}, "notes_on_the_results": {"notes": ["Part of Pu 6d lies far down, among the s bands, which pull its lower mark down to −8.8 eV, so that isn't given as a value.", "Part of C 2p lies far down, among the s bands, which pull its lower mark down to −9.1 eV, so that isn't given as a value.", "Within 1.5 eV of the Fermi level the density of states, per eV and atom and averaged over about 0.1 eV, is highest (3.02) at −1.45 eV. It stays above half of that from −1.63 to −1.12 eV, which reaches beyond those 1.5 eV. Within 1.5 eV of the Fermi level it is lowest (0.26) at +1.10 eV."]}, "run_times": {"this_property": ["Our DFT code, r²SCAN single point with density of states (10 atoms, 486 k-points, 3,179-point k-mesh for the density of states, spin-polarised): 5.8 min on 16 vCPUs (Intel Xeon)."]}}